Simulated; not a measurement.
{"material": "Mg(0001) on HfO₂(−111) (baddeleyite structure)", "family": "metal films on ceramics with which they would react", "design": {"metal": "Mg(0001)", "substrate": "HfO2(-111)"}, "interface": "Mg(0001) on HfO₂(−111) (baddeleyite structure)", "metal_structure": "hcp", "model": "A clean film on a clean face, at 0 K. It is strained to a common cell with at least six of its atoms to a layer, and never to a smaller one or a multiple of that, even where the two lattices match, so it usually meets the face at many different sites. The work of adhesion is the work to part them, or twice the metal's surface energy if that is less. The contact angle follows from it by the Young–Dupré equation.", "method": "r²SCAN+rVV10 with PAW at 450 eV, in the DFT code. The learned potential PET-MAD searched for the face's reconstruction and the film's placing, and DFT relaxed the lowest that it found, with the ceramic's lower half held and the film's outer layers rigid. There is no dipole correction. Each material's crystal and surface energy, and an insulator's band edges, were calculated once beforehand, and aren't among this design's timed runs.", "check_against_measurements": {"summary": "This method failed its check. On 45 pairs that would react, changes in the work of adhesion were 1.3 J/m² from those of liquid drops, mostly read at second hand, where 0.45 was allowed and predicting none gives 0.94. Under half of the large changes had the right sign. The drops' works were divided by 0.78, for temperature. A real drop lies on the products of its reaction, while this film lies on the unreacted crystal. The angle was not scored, and the height and any barrier are unchecked.", "properties": {}}, "warnings": ["To fit the cell, the film is strained by over 7% in one direction, far more than a thick film would hold. The work to part is that strained film's, while the metal's surface energy, which sets the contact angle and caps the work of adhesion, is the unstrained one."], "work_of_adhesion_J_per_m2": 1.02, "work_to_part_J_per_m2": 1.02, "work_to_part_before_sides_relax_J_per_m2": 1.45, "work_to_part_by_PET_MAD_J_per_m2": 0.77, "given_back_as_sides_relax_J_per_m2": {"film": 0.08, "ceramic": 0.35}, "contact_angle_degrees": 57, "metal_surface_energy_J_per_m2": 0.66, "ceramic_surface_energy_mean_of_both_faces_J_per_m2": 1.49, "first_layer_above_highest_ceramic_atom_angstrom": 1.57, "first_layer_to_nearest_ceramic_atom": {"Mg–O": {"least_angstrom": 1.93, "mean_angstrom": 2.44, "film_atoms": 10, "film_atoms_near_the_least": 7, "near_means_within_angstrom": 0.35}, "Mg–Hf": {"least_angstrom": 3.11, "mean_angstrom": 3.3, "film_atoms": 10, "film_atoms_near_the_least": 8, "near_means_within_angstrom": 0.35}}, "in_the_top_angstrom_of_a_cell_of_the_bare_face": "4 O and 1 Hf", "area_angstrom2": 87.3, "film_principal_strains": [0.0744, -0.0744], "angle_as_laid_between_film_shortest_in_plane_bond_and_face_shortest_repeat_degrees": 0.0, "k_mesh": [4, 2, 1], "electron_barrier_with_HSE06_edges_eV": 1.35, "ceramic_HSE06_gap_on_its_mesh_eV": 5.71, "barrier_range_over_the_middle_atoms_eV": 0.87, "barrier_definition": "The bulk's HSE06 conduction edge, lined up on the electrostatic potential at the slab's middle atoms, less the slab's r²SCAN+rVV10 Fermi level. The range is the span of those atoms' line-ups. That span is between single sites of a thin, relaxed slab, and isn't the mean's error. In 173 test designs the innermost atoms alone moved the mean by at most about 0.25 eV.", "bulk_HSE06_and_r2SCAN_edges_seconds_on_16_CPUs": 60, "crystals": ["HfO₂ is indexed in P21/c, with a = 5.092 Å, b = 5.184 Å, c = 5.259 Å, β = 99.3°, as DFT relaxed it."], "structure_relaxed_by_PET_MAD": {"cell_angstrom": [[6.702, 0.0, 0.0], [-0.258, 13.026, 0.0], [0.0, 0.0, 29.222]], "elements": ["O", "O", "O", "O", "O", "O", "Hf", "Hf", "O", "O", "Hf", "Hf", "Hf", "Hf", "O", "O", "Hf", "Hf", "O", "O", "O", "O", "O", "O", "O", "O", "O", "O", "O", "O", "Hf", "Hf", "O", "O", "Hf", "Hf", "Hf", "Hf", "O", "O", "Hf", "Hf", "O", "O", "O", "O", "O", "O", "O", "O", "O", "O", "O", "O", "Hf", "Hf", "O", "O", "Hf", "Hf", "Hf", "Hf", "O", "O", "Hf", "Hf", "O", "O", "O", "O", "O", "O", "Mg", "Mg", "Mg", "Mg", "Mg", "Mg", "Mg", "Mg", "Mg", "Mg", "Mg", "Mg", "Mg", "Mg", "Mg", "Mg", "Mg", "Mg", "Mg", "Mg", "Mg", "Mg", "Mg", "Mg", "Mg", "Mg", "Mg", "Mg", "Mg", "Mg", "Mg", "Mg", "Mg", "Mg", "Mg", "Mg", "Mg", "Mg", "Mg", "Mg"], "positions_angstrom": [[1.703, 1.59, 5.5], [4.925, 8.103, 5.5], [4.651, 2.442, 5.941], [1.171, 8.955, 5.941], [3.186, 5.781, 6.031], [6.408, 12.294, 6.031], [6.648, 1.502, 6.378], [3.168, 8.015, 6.378], [0.093, 3.618, 6.38], [3.315, 10.131, 6.38], [4.805, 4.388, 6.647], [1.325, 10.902, 6.647], [1.404, 5.097, 6.925], [4.626, 11.61, 6.925], [6.168, 5.974, 6.684], [2.688, 12.487, 6.684], [3.057, 1.513, 6.936], [6.279, 8.026, 6.936], [2.854, 3.661, 7.434], [6.076, 10.174, 7.434], [5.052, 0.548, 7.64], [1.572, 7.061, 7.64], [1.117, 1.445, 7.983], [4.339, 7.959, 7.983], [5.04, 4.091, 8.615], [1.56, 10.605, 8.615], [1.119, 4.788, 8.985], [4.341, 11.302, 8.985], [3.332, 1.727, 9.221], [-0.148, 8.24, 9.221], [3.088, 3.913, 9.527], [6.31, 10.426, 9.527], [3.292, 5.942, 9.63], [-0.188, 12.456, 9.63], [4.828, 0.314, 9.787], [1.348, 6.828, 9.787], [1.358, 0.984, 9.957], [4.58, 7.497, 9.957], [6.122, 1.882, 10.151], [2.638, 8.392, 10.143], [6.304, 3.914, 10.224], [2.836, 10.412, 10.208], [6.097, 6.083, 10.551], [2.629, 12.597, 10.562], [1.599, 3.017, 10.816], [4.826, 9.526, 10.79], [4.361, 3.806, 11.167], [0.903, 10.292, 11.131], [1.575, 6.379, 11.81], [4.797, 12.914, 11.835], [1.177, 0.69, 12.153], [4.352, 7.238, 12.149], [6.572, 4.18, 12.376], [3.099, 10.662, 12.352], [6.322, 6.324, 12.709], [2.884, 12.827, 12.702], [3.273, 1.83, 12.96], [6.477, 8.37, 12.986], [1.288, 2.697, 12.898], [4.538, 9.224, 12.894], [4.628, 3.394, 13.14], [1.138, 9.903, 13.091], [2.611, 4.157, 13.626], [5.842, 10.789, 13.355], [2.809, 6.302, 13.404], [6.122, 12.848, 13.382], [6.101, 1.972, 13.507], [2.655, 8.497, 13.67], [4.785, 5.434, 13.885], [1.375, 11.856, 13.857], [0.924, 6.232, 14.272], [4.202, 12.735, 14.413], [9.672, 8.723, 15.735], [11.287, 6.146, 15.943], [6.243, 8.798, 16.057], [7.848, 6.208, 16.187], [9.324, 3.633, 15.76], [10.843, 1.06, 15.877], [5.927, 3.524, 16.263], [7.545, 1.179, 16.257], [8.071, 11.415, 15.874], [11.434, 11.259, 15.706], [8.057, 9.483, 18.487], [9.536, 6.935, 18.575], [11.356, 9.508, 18.579], [6.114, 6.883, 18.574], [7.613, 4.283, 18.59], [9.051, 1.734, 18.688], [10.865, 4.311, 18.584], [5.58, 1.682, 18.653], [6.549, 12.058, 18.446], [9.93, 12.102, 18.425], [9.768, 8.809, 21.16], [11.16, 6.204, 21.16], [6.416, 8.809, 21.16], [7.808, 6.204, 21.16], [9.2, 3.599, 21.16], [10.592, 0.993, 21.16], [5.849, 3.599, 21.16], [7.241, 0.993, 21.16], [8.375, 11.415, 21.16], [11.726, 11.415, 21.16], [8.187, 9.678, 23.722], [9.578, 7.072, 23.722], [11.538, 9.678, 23.722], [6.228, 7.072, 23.722], [7.62, 4.467, 23.722], [9.012, 1.862, 23.722], [10.97, 4.467, 23.722], [5.66, 1.862, 23.722], [6.794, 12.283, 23.722], [10.146, 12.283, 23.722]]}, "structure_relaxed_by_DFT": {"cell_angstrom": [[6.702, 0.0, 0.0], [-0.258, 13.026, 0.0], [0.0, 0.0, 29.222]], "elements": ["O", "O", "O", "O", "O", "O", "Hf", "Hf", "O", "O", "Hf", "Hf", "Hf", "Hf", "O", "O", "Hf", "Hf", "O", "O", "O", "O", "O", "O", "O", "O", "O", "O", "O", "O", "Hf", "Hf", "O", "O", "Hf", "Hf", "Hf", "Hf", "O", "O", "Hf", "Hf", "O", "O", "O", "O", "O", "O", "O", "O", "O", "O", "O", "O", "Hf", "Hf", "O", "O", "Hf", "Hf", "Hf", "Hf", "O", "O", "Hf", "Hf", "O", "O", "O", "O", "O", "O", "Mg", "Mg", "Mg", "Mg", "Mg", "Mg", "Mg", "Mg", "Mg", "Mg", "Mg", "Mg", "Mg", "Mg", "Mg", "Mg", "Mg", "Mg", "Mg", "Mg", "Mg", "Mg", "Mg", "Mg", "Mg", "Mg", "Mg", "Mg", "Mg", "Mg", "Mg", "Mg", "Mg", "Mg", "Mg", "Mg", "Mg", "Mg", "Mg", "Mg"], "positions_angstrom": [[1.703, 1.59, 5.5], [4.925, 8.103, 5.5], [4.651, 2.442, 5.941], [1.171, 8.955, 5.941], [3.186, 5.781, 6.031], [6.408, 12.294, 6.031], [6.648, 1.502, 6.378], [3.168, 8.015, 6.378], [0.093, 3.618, 6.38], [3.315, 10.131, 6.38], [4.805, 4.388, 6.647], [1.325, 10.902, 6.647], [1.404, 5.097, 6.925], [4.626, 11.61, 6.925], [6.168, 5.974, 6.684], [2.688, 12.487, 6.684], [3.057, 1.513, 6.936], [6.279, 8.026, 6.936], [2.854, 3.661, 7.434], [6.076, 10.174, 7.434], [5.052, 0.548, 7.64], [1.572, 7.061, 7.64], [1.117, 1.445, 7.983], [4.339, 7.959, 7.983], [5.04, 4.091, 8.615], [1.56, 10.605, 8.615], [1.119, 4.788, 8.985], [4.341, 11.302, 8.985], [3.332, 1.727, 9.221], [-0.148, 8.24, 9.221], [3.088, 3.913, 9.527], [6.31, 10.426, 9.527], [3.292, 5.942, 9.63], [-0.188, 12.456, 9.63], [4.828, 0.314, 9.787], [1.348, 6.828, 9.787], [1.358, 0.984, 9.957], [4.58, 7.497, 9.957], [6.111, 1.881, 10.122], [2.624, 8.393, 10.123], [6.302, 3.909, 10.244], [2.836, 10.413, 10.225], [6.084, 6.08, 10.514], [2.618, 12.593, 10.524], [1.583, 3.01, 10.785], [4.811, 9.526, 10.753], [4.36, 3.816, 11.142], [0.899, 10.313, 11.112], [1.577, 6.296, 11.747], [4.796, 12.844, 11.779], [1.168, 0.673, 12.118], [4.337, 7.231, 12.107], [6.566, 4.154, 12.361], [3.093, 10.634, 12.335], [6.305, 6.302, 12.692], [2.873, 12.816, 12.694], [3.285, 1.822, 12.826], [6.488, 8.35, 12.831], [1.282, 2.673, 12.907], [4.539, 9.21, 12.894], [4.624, 3.362, 13.128], [1.138, 9.864, 13.079], [2.593, 4.143, 13.582], [5.826, 10.755, 13.342], [2.8, 6.282, 13.346], [6.111, 12.82, 13.335], [6.07, 1.921, 13.422], [2.615, 8.446, 13.591], [4.762, 5.412, 13.819], [1.351, 11.843, 13.802], [0.915, 6.239, 14.209], [4.179, 12.74, 14.355], [9.64, 8.698, 15.696], [11.259, 6.125, 15.913], [6.217, 8.785, 16.013], [7.775, 6.186, 16.136], [9.285, 3.626, 15.76], [10.769, 1.052, 15.847], [5.861, 3.517, 16.231], [7.503, 1.163, 16.165], [8.093, 11.387, 15.835], [11.39, 11.266, 15.696], [8.038, 9.484, 18.474], [9.509, 6.941, 18.524], [11.329, 9.525, 18.525], [6.063, 6.888, 18.534], [7.572, 4.283, 18.558], [9.015, 1.749, 18.62], [10.827, 4.318, 18.56], [5.552, 1.682, 18.596], [6.531, 12.052, 18.391], [9.899, 12.12, 18.391], [9.765, 8.81, 21.088], [11.157, 6.204, 21.088], [6.414, 8.81, 21.088], [7.806, 6.204, 21.088], [9.198, 3.599, 21.088], [10.59, 0.994, 21.088], [5.847, 3.599, 21.088], [7.239, 0.994, 21.088], [8.373, 11.415, 21.088], [11.724, 11.415, 21.088], [8.184, 9.678, 23.651], [9.576, 7.073, 23.651], [11.535, 9.678, 23.651], [6.225, 7.073, 23.651], [7.617, 4.467, 23.651], [9.009, 1.862, 23.651], [10.968, 4.467, 23.651], [5.658, 1.862, 23.651], [6.792, 12.283, 23.651], [10.143, 12.283, 23.651]]}, "notes_on_the_results": {"warnings": ["By PET-MAD's energies of known phases, these two would react, by 0.10 eV an atom. This is their contact before any new phase has grown."]}, "run_times": ["search of a film's placings with PET-MAD (112 atoms): 118 s on 16 vCPUs (AMD EPYC).", "r²SCAN+rVV10 relaxation of a slab, 5 runs (40 to 112 atoms): 38 to 368 s each on 16 vCPUs (AMD EPYC, Intel Xeon).", "r²SCAN+rVV10 levels of a slab (112 atoms): 74 s on 16 vCPUs (AMD EPYC)."]}